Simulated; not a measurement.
{"formula": "Cs4TlSbCl12", "space_group": "I4_1/amd", "property": "surface energy and band edges", "of": {"face": "(1 0 1)", "termination": "half a plane of Cs2Cl2, with TlCl4 at 1.21 Å beneath it as cut"}, "method": {"name": "r²SCAN+rVV10 on a slab, with HSE06 for the band edges that are marked so", "program": "dft", "known_error": "In our tests on ten faces, ionisation energies were on average 0.4 eV off in HSE06 and 0.8 in r²SCAN, and up to 1.1 and 1.7 too low (MgO), and seven faces' affinities 0.3 and 0.4 eV off on average, and up to 0.9 and 1.2; the surface energy is untested."}, "notes": ["The band edges are the crystal's own, and leave out the face's states in the gap.", "The cut leaves half of one plane on each side, and a face that ends in a whole plane can have very different values.", "The cut breaks 16.8 Cs–Cl (3.48 to 3.81 Å) and 1.7 Tl–Cl (2.61 Å) bonds per nm², for the two new faces together.", "The slab is bare and stoichiometric. A learned potential (PET-OMat) chose its cut and starting positions, from which r²SCAN+rVV10 relaxed it, with its middle held. A reconstruction may have been missed.", "The remaining notes are on the crystal's structure and ground state.", "The gap of a halide in r²SCAN+rVV10 is typically 25 to 35% too narrow, by our tests."], "caution": "The crystal's structure or ground state is in some doubt; see the notes after the results.", "values": {"surface_energy_J_per_m2": 0.31, "ionisation_energy_eV": 6.7, "electron_affinity_eV": 5.5, "ionisation_energy_hse06_eV": 7.19, "electron_affinity_hse06_eV": 5.26, "gap_at_face_eV": 0.7, "filled_surface_states_above_valence_top_eV": 0.5, "tensile_surface_stress_averaged_over_directions_N_per_m": 0.1, "outer_atoms_move_out_from_slab_middle_A": {"Cl": 0.06, "Cs": -0.19}}, "structure": {"origin_choice": 2, "cell": {"a": 10.295, "c": 20.681}, "sites": [["Cs", "16f", 0.2282, 0, 0], ["Tl", "4a", 0, 0.75, 0.125], ["Sb", "4b", 0, 0.25, 0.375], ["Cl", "8e", 0, 0.25, 0.2591], ["Cl", "8e", 0, 0.25, 0.7494], ["Cl", "16h", 0, -0.0036, 0.871], ["Cl", "16h", 0, 0.0173, 0.3762]], "relaxed_in": "r²SCAN+rVV10", "starting_structure": "a calculated one from the Materials Project", "slab": {"atoms": 108, "thickness_A": 27.6, "surface_cell": {"a": 10.29, "b": 12.65, "gamma": 114.0}}}, "ground_state": {"method": "r²SCAN+rVV10", "program": "dft", "energy_above_hull_meV_per_atom": 0, "magnetic_order": "none"}, "notes_on_the_results": {"notes": ["The values leave out spin–orbit coupling, which takes the crystal's gap from 1.20 to 1.20 eV, and can move both band edges.", "Another cut of this face gives 0.23 J/m², as the mean of its two sides.", "The remaining notes are on the crystal's structure and ground state.", "Learned potentials relaxed some other structures of this formula and put them higher, and DFT didn't calculate them, so one may still be lower."]}, "run_times": {"this_property": ["The learned potential PET-OMat, first guess at the structure, which DFT may not use (36 atoms): 12 s on 4 vCPUs (AMD EPYC).", "The learned potential PET-OMat, screening and relaxations of candidate slabs, 4 runs: from 67 s (at most 128 atoms, 1 face) to 10 min (at most 128 atoms, 12 faces) on 16 vCPUs, summing to 19 min.", "r²SCAN+rVV10 relaxation in a fixed cell, 10 runs (cell with vacuum): from 51 s (72 atoms, 4 k-points, 5 steps) to 3.2 min (108 atoms, 6 k-points, 5 steps) on 16 vCPUs, summing to 16 min.", "r²SCAN+rVV10 single point, 18 runs: from 15 s (36 atoms, 20 k-points) to 2.5 min (108 atoms, 6 k-points, cell with vacuum) on 16 vCPUs, summing to 16 min.", "r²SCAN+rVV10 single point, 2 runs (36 atoms): 17 s (12 k-points) and 42 s (16 k-points) on 4 vCPUs.", "r²SCAN+rVV10 single point with band energies, 6 runs: from 11 s (36 atoms, 16 k-points, bands at 1 k-point) to 6.0 min (108 atoms, 6 k-points, bands at 12 k-points, cell with vacuum) on 16 vCPUs (AMD EPYC), summing to 17 min.", "r²SCAN+rVV10 single point with band energies (36 atoms, 9 k-points, bands at 1 k-point): 9 s on 4 vCPUs (AMD EPYC).", "HSE06 single point (36 atoms, 9 k-points): 20 s on 32 vCPUs (AMD EPYC).", "HSE06 single point, 4 runs (72 atoms, cell with vacuum): from 44 s (1 k-point) to 3.7 min (4 k-points) on 16 vCPUs (AMD EPYC), summing to 7.4 min.", "Together these used 20 vCPU-hours.", "These runs were for 5 cuts of its faces together."]}}